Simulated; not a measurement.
{"formula": "Au2Al2Se3S", "space_group": "C2", "property": "band gap under pressure", "method": {"name": "r²SCAN, from cells of slightly less and more volume with the shape and atoms relaxed, at 0 K", "program": "dft", "known_error": "In our tests of r²SCAN on nine mostly stiff crystals without moments, the gap's dE/d ln V was on average 1.0 eV from the measured one and its dE/dP 7 meV per GPa, though a soft crystal's error per GPa can be many times that."}, "notes": ["The slopes leave out spin–orbit coupling, which can change them.", "The remaining notes are on the crystal's structure and ground state.", "The gap in r²SCAN is typically 20 to 30% too narrow, by our tests.", "With spin–orbit coupling a gap in r²SCAN is usually too narrow, so it needn't be nearer the real one than the gap without."], "caution": "The crystal's structure or ground state is in some doubt; see the notes after the results.", "structure": {"cell": {"a": 12.043, "b": 6.035, "c": 6.051, "beta": 120.71}, "sites": [["Au", "4c", 0.1336, 0, 0.7024], ["Al", "4c", 0.1249, 0.4893, 0.3547], ["Se", "2a", 0, 0.7211, 0], ["Se", "4c", 0.226, 0.1908, 0.2524], ["S", "2b", 0, 0.3138, 0.5]], "relaxed_in": "r²SCAN", "starting_structure": "a calculated one from the Open Quantum Materials Database"}, "values": {"gap_slope_with_pressure_meV_per_GPa": -53.8, "gap_slope_with_log_volume_eV": 1.72, "least_direct_gap_slope_with_log_volume_eV": 3.34, "hydrostatic_bulk_modulus_GPa": 32.0}, "ground_state": {"method": "r²SCAN", "program": "dft", "energy_above_hull_meV_per_atom": 95, "band_gap_eV": 2.28, "band_gap_with_spin_orbit_eV": 2.14, "magnetic_order": "none"}, "notes_on_the_results": {"notes": ["With 2% less and more volume (steps of 0.02 in ln V), and the shape and atoms relaxed, the pressure changes by +0.69 and −0.59 GPa, which is a bulk modulus of 32.0 GPa. Each 1% of volume changes a by 0.42%, b by 0.20% and c by 0.48%, and the angles too.", "The r²SCAN gap changes by −35 meV when squeezed and by +34 meV when stretched, so dE/d ln V is 1.72 eV and dE/dP is −53.8 meV per GPa.", "The least direct gap changes by −70 meV when squeezed and by +64 meV when stretched, so its dE/d ln V is 3.34 eV and its dE/dP is −104.4 meV per GPa.", "The remaining notes are on the crystal's structure and ground state.", "The crystal's relaxation moved far from the starting structure."]}, "run_times": {"this_property": ["r²SCAN relaxation in a fixed cell, 9 runs (8 atoms, 200 k-points): from 8 s (4 steps) to 34 s (5 steps) on 16 vCPUs, summing to 3.0 min.", "r²SCAN single point with band energies, 3 runs (8 atoms, 60 k-points, bands at 65 k-points): 21 to 22 s each on 4 vCPUs (Intel Xeon), summing to 65 s.", "Together these used 53 vCPU-minutes."]}}